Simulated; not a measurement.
{"material": "KTa₀.₂₅Nb₀.₇₅O₃/PbSnO₃ on PbSnO₃(001)", "family": "junctions of perovskite oxides", "design": {"substrate": "PbSnO3", "face": "001", "first": "KTa0.25Nb0.75O3", "second": "PbSnO3"}, "junction": "KTa₀.₂₅Nb₀.₇₅O₃/PbSnO₃ on PbSnO₃(001)", "structure": "perovskite", "substrate": "PbSnO₃", "face": "(001)", "method": {"program": "dft", "version": "0.2.0 for most permittivities and relaxations of superlattices", "settings": "PAW at 520 eV. Each layer is relaxed in r²SCAN as a strained bulk crystal. Its band edges are those of a dielectric-dependent hybrid, which is PBE0 with its share of exact exchange set once to the inverse of the layer's electronic permittivity in r²SCAN. r²SCAN adds the shifts from a finer k-mesh and from spin–orbit coupling. The potentials at the atoms of an r²SCAN superlattice line up the two layers, whose middles are held while the interfaces relax, and the barriers are the mean of its two interfaces'."}, "check_against_measurements": {"summary": "The barrier for holes was compared with five measured junctions (Schafranek et al., 2011; Treske et al., 2015; Baniecki et al., 2017; Kim et al., 2019; Hoffmann et al., 2026), which are too few for a verdict. Two of the five are photoemission values that their authors think 0.3 and 0.4 eV too small, and two more junctions were left out since laboratories disagree. Its mean error was 0.58 eV in a value, more than the measured values' mean size of 0.34 eV, and 0.43 eV in a change between two junctions, which beats predicting no change (0.73 eV) only through one of the five. Two barriers calculated as 1.1 eV were measured as 0.16 and 0.30 eV, and one calculated as −0.54 eV as 0.15 eV. HSE06, which hadn't been chosen beforehand, did better on the same five, with 0.37 eV in a value and 0.16 eV in a change. The barrier for electrons did worse than predicting no change, with a mean error of 1.2 eV on six junctions, whose values were derived from valence offsets and gaps, or from tunnelling fits that their authors call underestimates (Kim et al., 2017 and 2019; Cho et al., 2021). Alloys and the gaps are unchecked.", "properties": {"barrier for holes": {"bar": "missed, with too few cases, an error in a change of 0.43 eV, against a bar of 0.35 and 0.73 for predicting no change, and an error in a value of 0.58 eV, against a bar of 0.17", "least_change_taken_as_resolved": "0.75 eV"}}, "failed": {"barrier for electrons": "an error in a change of 0.83 eV, against a bar of 0.13 and 0.27 for predicting no change"}}, "warnings": "An alloy is one small ordered cell, the interfaces are undoped, and the atoms don't vibrate. Whether a layer could be grown, or would relax its strain, separate or take another structure, is untested. Each bulk layer keeps a centre of inversion, so a ferroelectric is calculated unpolarised. The superlattice's free planes can polarise. In five junctions with a titanate, barring their moves in the plane changed the r²SCAN line-up by up to 0.05 eV. Relaxed in the DFT code's r²SCAN, eleven alloys' lattice constants lay from 0.1% below to 0.8% above the interpolated ones, so an alloy's strains can be out by that much. Two B cations in equal amounts are in rock-salt order, whose gap may be far from a random alloy's. The layers share an AO plane at one interface and a BO₂ plane at the other, and the barriers are the mean of the two. Those planes leave no charge even where the cations' valences differ, so any electron gas is left out.", "definitions": "The barrier for electrons is the second layer's conduction edge less the first's, and that for holes is the first's valence edge less the second's. Of the four methods, the last is the result, and the only one that the check against measurements speaks of. The substrate only sets the lattice in the plane. Strain is positive under tension, against a lattice that in an alloy is interpolated linearly between calculated ones.", "barriers_from_the_first_layer_into_the_second_eV": {"r²SCAN": {"electrons": 0.572, "holes": -0.254}, "HSE06": {"electrons": 0.521, "holes": -0.39}, "dielectric-dependent hybrid": {"electrons": 0.476, "holes": -0.344}, "that hybrid with spin–orbit coupling": {"electrons": 0.463, "holes": -0.33}}, "calculated_alignment": "staggered (type II)", "layers": [{"material": "KTa₀.₂₅Nb₀.₇₅O₃", "is_an_ordered_model_of_an_alloy": true, "strains_along_the_cell_vectors_in_the_plane_percent": [1.95, 1.95], "principal_strains_in_the_plane_percent": [1.95, 1.95], "strain_along_the_growth_percent": -0.69, "mean_bonds_A": {"Ta–O": 2.016, "Nb–O": 2.019}, "mean_B_O_B_angles_degrees": {"in the plane": 180.0, "across the plane": 180.0}, "electronic_permittivity_r2scan": 5.62, "share_of_exact_exchange": 0.178, "orbitals_of_the_edges_r2scan": {"valence": {"O 2p": 1.0}, "conduction": {"Ta 5d": 0.018, "Nb 4d": 0.982}}, "gap_eV": {"r²SCAN": 1.873, "HSE06": 2.747, "dielectric-dependent hybrid": 2.89, "that hybrid with spin–orbit coupling": 2.87}, "structure_before_relaxing_A": {"symbols": ["O", "O", "O", "O", "O", "O", "O", "O", "O", "O", "O", "O", "Ta", "Nb", "Nb", "Nb", "K", "K", "K", "K"], "cell": [[5.759, 0.0, 0.0], [0.0, 5.759, 0.0], [0.0, 0.0, 7.897091]], "positions": [[1.295775, 1.583725, -0.197425], [4.175275, 1.295775, 0.197425], [1.583725, 4.463225, -0.197425], [4.463225, 4.175275, 0.197425], [0.287954, 0.0, 1.974273], [2.591546, 2.8795, 1.974273], [1.295775, 1.583725, 4.14597], [4.175275, 1.295775, 3.751121], [1.583725, 4.463225, 4.14597], [4.463225, 4.175275, 3.751121], [-0.287954, 0.0, 5.922818], [3.167454, 2.8795, 5.922818], [0.0, 0.0, 0.0], [2.8795, 2.8795, 0.0], [0.0, 0.0, 3.948545], [2.8795, 2.8795, 3.948545], [2.8795, 0.0, 1.974273], [0.0, 2.8795, 1.974273], [2.8795, 0.0, 5.922818], [0.0, 2.8795, 5.922818]]}, "structure_after_relaxing_A": {"symbols": ["O", "O", "O", "O", "O", "O", "O", "O", "O", "O", "O", "O", "Ta", "Nb", "Nb", "Nb", "K", "K", "K", "K"], "cell": [[5.759, 0.0, 0.0], [0.0, 5.759, 0.0], [-2e-06, -5e-05, 7.934208]], "positions": [[1.43657, 1.436553, 7.934112], [4.322384, 1.436615, 8.8e-05], [1.436614, 4.322335, 7.93412], [4.322428, 4.322397, 9.7e-05], [9.3e-05, 5e-06, 1.984331], [2.879412, 2.879491, 1.981369], [1.440489, 1.440468, 3.967216], [4.318451, 1.440484, 3.967007], [1.440546, 4.318466, 3.967201], [4.318508, 4.318482, 3.966992], [5.758904, -5.5e-05, 5.949878], [2.879585, 2.879459, 5.95284], [0.0, -0.0, -0.0], [2.8795, 2.8795, -0.0], [-1e-06, -2.5e-05, 3.967104], [2.879499, 2.879475, 3.967104], [2.879454, -5.9e-05, 1.986965], [3.6e-05, 2.879448, 1.987006], [2.879543, 9e-06, 5.947243], [-3.9e-05, 2.879501, 5.947203]]}}, {"material": "PbSnO₃", "is_an_ordered_model_of_an_alloy": false, "strains_along_the_cell_vectors_in_the_plane_percent": [0.0, 0.0], "principal_strains_in_the_plane_percent": [0.0, 0.0], "strain_along_the_growth_percent": -0.24, "mean_bonds_A": {"Sn–O": 2.066}, "mean_B_O_B_angles_degrees": {"in the plane": 160.4, "across the plane": 159.3}, "electronic_permittivity_r2scan": 5.58, "share_of_exact_exchange": 0.179, "orbitals_of_the_edges_r2scan": {"valence": {"O 2p": 0.794, "Pb 6s": 0.194, "Pb 6p": 0.005}, "conduction": {"O 2s": 0.125, "O 2p": 0.263, "Sn 5s": 0.56, "Pb 6s": 0.045, "Pb 6p": 0.006}}, "gap_eV": {"r²SCAN": 2.191, "HSE06": 2.878, "dielectric-dependent hybrid": 3.022, "that hybrid with spin–orbit coupling": 3.003}, "structure_before_relaxing_A": {"symbols": ["O", "O", "O", "O", "O", "O", "O", "O", "O", "O", "O", "O", "Sn", "Sn", "Sn", "Sn", "Pb", "Pb", "Pb", "Pb"], "cell": [[5.759, 0.0, 0.0], [0.0, 5.759, 0.0], [0.0, 0.0, 8.144]], "positions": [[1.295775, 1.583725, -0.203611], [4.175275, 1.295775, 0.203611], [1.583725, 4.463225, -0.203611], [4.463225, 4.175275, 0.203611], [0.287934, 0.0, 2.036], [2.591566, 2.8795, 2.036], [1.295775, 1.583725, 4.275611], [4.175275, 1.295775, 3.868389], [1.583725, 4.463225, 4.275611], [4.463225, 4.175275, 3.868389], [-0.287934, 0.0, 6.108], [3.167434, 2.8795, 6.108], [0.0, 0.0, 0.0], [2.8795, 2.8795, 0.0], [0.0, 0.0, 4.072], [2.8795, 2.8795, 4.072], [2.8795, 0.0, 2.036], [0.0, 2.8795, 2.036], [2.8795, 0.0, 6.108], [0.0, 2.8795, 6.108]]}, "structure_after_relaxing_A": {"symbols": ["O", "O", "O", "O", "O", "O", "O", "O", "O", "O", "O", "O", "Sn", "Sn", "Sn", "Sn", "Pb", "Pb", "Pb", "Pb"], "cell": [[5.759, 0.0, 0.0], [0.0, 5.759, 0.0], [0.0, 0.0, 8.124748]], "positions": [[1.300225, 1.57681, 7.831419], [4.179725, 1.30269, 0.293329], [1.579275, 4.45631, 7.831419], [4.458775, 4.18219, 0.293329], [0.369822, 0.029134, 2.031187], [2.509678, 2.908634, 2.031187], [1.300225, 1.57681, 4.355703], [4.179725, 1.30269, 3.769045], [1.579275, 4.45631, 4.355703], [4.458775, 4.18219, 3.769045], [5.389178, -0.029134, 6.093561], [3.249322, 2.850366, 6.093561], [0.0, -0.0, 0.0], [2.8795, 2.8795, 0.0], [0.0, -0.0, 4.062374], [2.8795, 2.8795, 4.062374], [2.92934, -0.06949, 2.031187], [-0.04984, 2.81001, 2.031187], [2.82966, 0.06949, 6.093561], [0.04984, 2.94899, 6.093561]]}}], "superlattice": {"thicknesses_A": {"KTa₀.₂₅Nb₀.₇₅O₃": 21.8, "PbSnO₃": 26.4}, "atoms_held": [1, 3, 6, 8, 11, 14, 17, 20, 23, 26, 29, 31, 34, 36, 39, 42, 45, 48, 51, 53, 56, 59, 63, 66, 70, 73, 76, 79, 82, 85, 89, 92, 95, 98, 102, 105, 108, 111, 115, 118], "structure_before_relaxing_A": {"symbols": ["O", "O", "O", "O", "O", "O", "O", "O", "O", "O", "O", "O", "O", "O", "O", "O", "O", "O", "O", "O", "O", "O", "O", "O", "O", "O", "O", "O", "O", "O", "O", "O", "O", "Ta", "Ta", "Ta", "Nb", "Nb", "Nb", "Nb", "Nb", "Nb", "Nb", "Nb", "K", "K", "K", "K", "K", "K", "K", "K", "K", "K", "K", "O", "O", "O", "O", "O", "O", "O", "O", "O", "O", "O", "O", "O", "O", "O", "O", "O", "O", "O", "O", "O", "O", "O", "O", "O", "O", "O", "O", "O", "O", "O", "O", "O", "O", "O", "O", "O", "O", "O", "Sn", "Sn", "Sn", "Sn", "Sn", "Sn", "Sn", "Sn", "Sn", "Sn", "Sn", "Sn", "Sn", "Pb", "Pb", "Pb", "Pb", "Pb", "Pb", "Pb", "Pb", "Pb", "Pb", "Pb", "Pb", "Pb"], "cell": [[5.759, 0.0, 0.0], [0.0, 5.759, 0.0], [-6e-06, -0.000138, 48.224503]], "positions": [[1.436567, 1.436466, 48.224407], [1.43657, 1.436553, 7.934112], [1.436568, 1.436503, 15.86832], [4.322382, 1.436565, 7.934296], [4.32238, 1.436515, 15.868504], [1.436611, 4.322248, 48.224415], [1.436614, 4.322335, 7.93412], [1.436612, 4.322285, 15.868328], [4.322426, 4.322347, 7.934305], [4.322424, 4.322297, 15.868513], [9.3e-05, 5e-06, 1.984331], [9.1e-05, 5.758955, 9.918539], [8.9e-05, 5.758905, 17.852747], [2.879412, 2.879491, 1.981369], [2.87941, 2.879441, 9.915577], [2.879408, 2.879391, 17.849785], [1.440489, 1.440468, 3.967216], [1.440487, 1.440418, 11.901424], [1.440485, 1.440368, 19.835632], [4.318451, 1.440484, 3.967007], [4.318449, 1.440434, 11.901215], [4.318447, 1.440384, 19.835423], [1.440546, 4.318466, 3.967201], [1.440544, 4.318416, 11.901409], [1.440542, 4.318366, 19.835617], [4.318508, 4.318482, 3.966992], [4.318506, 4.318432, 11.9012], [4.318504, 4.318382, 19.835408], [5.758904, 5.758945, 5.949878], [5.758902, 5.758895, 13.884086], [2.879585, 2.879459, 5.95284], [2.879583, 2.879409, 13.887048], [2.879581, 2.879359, 21.821256], [0.0, 0.0, -0.0], [5.758998, 5.75895, 7.934208], [5.758996, 5.7589, 15.868416], [2.879498, 2.87945, 7.934208], [2.879496, 2.8794, 15.868416], [-1e-06, 5.758975, 3.967104], [5.758997, 5.758925, 11.901312], [5.758995, 5.758875, 19.83552], [2.879499, 2.879475, 3.967104], [2.879497, 2.879425, 11.901312], [2.879495, 2.879375, 19.83552], [2.879454, 5.758941, 1.986965], [2.879452, 5.758891, 9.921173], [2.87945, 5.758841, 17.855381], [3.6e-05, 2.879448, 1.987006], [3.4e-05, 2.879398, 9.921214], [3.2e-05, 2.879348, 17.855422], [2.879543, 9e-06, 5.947243], [2.879541, 5.758959, 13.881451], [5.758961, 2.879501, 5.947203], [5.758959, 2.879451, 13.881411], [5.758957, 2.879401, 21.815619], [1.30022, 1.576672, 23.55693], [1.30022, 1.576672, 31.681678], [1.30022, 1.576672, 39.806426], [4.17972, 1.302552, 24.143588], [4.17972, 1.302552, 32.268336], [4.17972, 1.302552, 40.393084], [4.179725, 1.30269, 0.293329], [1.579269, 4.456172, 23.55693], [1.579269, 4.456172, 31.681678], [1.579269, 4.456172, 39.806426], [4.45877, 4.182052, 24.143588], [4.45877, 4.182052, 32.268336], [4.45877, 4.182052, 40.393084], [4.458775, 4.18219, 0.293329], [0.369817, 0.028997, 25.881446], [0.369817, 0.028997, 34.006194], [0.369817, 0.028997, 42.130942], [2.509672, 2.908496, 25.881446], [2.509672, 2.908496, 34.006194], [2.509672, 2.908497, 42.130942], [1.30022, 1.576672, 28.205962], [1.30022, 1.576672, 36.33071], [1.30022, 1.576672, 44.455458], [4.17972, 1.302552, 27.619304], [4.17972, 1.302552, 35.744052], [4.17972, 1.302552, 43.8688], [1.579269, 4.456172, 28.205962], [1.579269, 4.456172, 36.33071], [1.579269, 4.456172, 44.455458], [4.45877, 4.182052, 27.619304], [4.45877, 4.182052, 35.744052], [4.45877, 4.182052, 43.8688], [5.389172, 5.729728, 21.819072], [5.389172, 5.729729, 29.94382], [5.389173, 5.729728, 38.068568], [5.389172, 5.729728, 46.193316], [3.249316, 2.850228, 29.94382], [3.249316, 2.850228, 38.068568], [3.249316, 2.850228, 46.193316], [5.758995, 5.758862, 23.850259], [5.758995, 5.758863, 31.975007], [5.758995, 5.758862, 40.099755], [2.879495, 2.879362, 23.850259], [2.879495, 2.879362, 31.975007], [2.879495, 2.879362, 40.099755], [2.8795, 2.8795, 0.0], [5.758995, 5.758862, 27.912633], [5.758995, 5.758863, 36.037381], [-5e-06, 5.758862, 44.162129], [2.879495, 2.879362, 27.912633], [2.879495, 2.879362, 36.037381], [2.879495, 2.879362, 44.162129], [2.929334, 5.689373, 25.881446], [2.929335, 5.689373, 34.006194], [2.929334, 5.689372, 42.130942], [5.709154, 2.809872, 25.881446], [5.709155, 2.809872, 34.006194], [5.709154, 2.809872, 42.130942], [2.829654, 0.069353, 21.819072], [2.829654, 0.069353, 29.94382], [2.829654, 0.069353, 38.068568], [2.829654, 0.069353, 46.193316], [0.049835, 2.948852, 29.94382], [0.049835, 2.948852, 38.068568], [0.049835, 2.948852, 46.193316]]}, "structure_after_relaxing_A": {"symbols": ["O", "O", "O", "O", "O", "O", "O", "O", "O", "O", "O", "O", "O", "O", "O", "O", "O", "O", "O", "O", "O", "O", "O", "O", "O", "O", "O", "O", "O", "O", "O", "O", "O", "Ta", "Ta", "Ta", "Nb", "Nb", "Nb", "Nb", "Nb", "Nb", "Nb", "Nb", "K", "K", "K", "K", "K", "K", "K", "K", "K", "K", "K", "O", "O", "O", "O", "O", "O", "O", "O", "O", "O", "O", "O", "O", "O", "O", "O", "O", "O", "O", "O", "O", "O", "O", "O", "O", "O", "O", "O", "O", "O", "O", "O", "O", "O", "O", "O", "O", "O", "O", "Sn", "Sn", "Sn", "Sn", "Sn", "Sn", "Sn", "Sn", "Sn", "Sn", "Sn", "Sn", "Sn", "Pb", "Pb", "Pb", "Pb", "Pb", "Pb", "Pb", "Pb", "Pb", "Pb", "Pb", "Pb", "Pb"], "cell": [[5.759, 0.0, 0.0], [0.0, 5.759, 0.0], [-6e-06, -0.000138, 48.224503]], "positions": [[1.426478, 1.399573, 48.05503], [1.43657, 1.436553, 7.934112], [1.418136, 1.403837, 15.861446], [4.322382, 1.436565, 7.934296], [4.34524, 1.410448, 15.874371], [1.4179, 4.36282, 48.050082], [1.436614, 4.322335, 7.93412], [1.455707, 4.293899, 15.85472], [4.322426, 4.322347, 7.934305], [4.300914, 4.29143, 15.873214], [0.051462, 0.000652, 1.96889], [9.1e-05, 5.758955, 9.918539], [0.002852, 5.725396, 17.846909], [2.790167, 2.884693, 2.032814], [2.87941, 2.879441, 9.915577], [2.826777, 2.861349, 17.83859], [1.403711, 1.413989, 3.998763], [1.440487, 1.440418, 11.901424], [1.407429, 1.406393, 19.861318], [4.293002, 1.463224, 3.957797], [4.318449, 1.440434, 11.901215], [4.29132, 1.463361, 19.763824], [1.404469, 4.351591, 4.000587], [1.440544, 4.318416, 11.901409], [1.407084, 4.338998, 19.866347], [4.29297, 4.302192, 3.959069], [4.318506, 4.318432, 11.9012], [4.271726, 4.309937, 19.775742], [5.728806, 5.760794, 5.957827], [5.758902, 5.758895, 13.884086], [2.866685, 2.880625, 5.959174], [2.879583, 2.879409, 13.887048], [2.966613, 2.824179, 21.775524], [-0.03192, 0.014763, 0.020439], [5.758998, 5.75895, 7.934208], [5.76363, 5.908144, 15.864364], [2.879498, 2.87945, 7.934208], [2.880365, 3.038982, 15.865835], [5.941542, 5.762056, 3.991421], [5.758997, 5.758925, 11.901312], [5.922467, 5.761578, 19.82441], [3.061552, 2.88294, 3.955785], [2.879497, 2.879425, 11.901312], [3.05838, 2.892651, 19.819549], [2.922942, 5.766148, 1.993312], [2.879452, 5.758891, 9.921173], [2.919826, 5.810713, 17.832319], [0.053852, 2.888057, 1.991502], [3.4e-05, 2.879398, 9.921214], [0.049061, 2.918291, 17.837149], [2.928528, 0.00149, 5.971399], [2.879541, 5.758959, 13.881451], [5.802837, 2.880834, 5.973059], [5.758959, 2.879451, 13.881411], [5.816418, 2.903645, 21.82409], [1.332373, 1.544966, 23.735176], [1.30022, 1.576672, 31.681678], [1.284215, 1.588667, 39.830749], [4.12217, 1.214314, 23.926064], [4.17972, 1.302552, 32.268336], [4.159767, 1.28226, 40.381097], [4.373593, 1.430644, 0.037229], [1.682211, 4.531315, 23.659659], [1.579269, 4.456172, 31.681678], [1.593456, 4.468685, 39.827732], [4.492274, 4.145429, 24.020013], [4.45877, 4.182052, 32.268336], [4.479468, 4.15822, 40.380443], [4.357496, 4.355063, 0.025606], [0.315873, -0.164309, 25.882274], [0.369817, 0.028997, 34.006194], [0.347484, 0.033947, 42.131676], [2.583943, 3.025194, 25.884719], [2.509672, 2.908496, 34.006194], [2.529308, 2.907304, 42.130928], [1.267747, 1.61468, 28.1304], [1.30022, 1.576672, 36.33071], [1.233695, 1.633394, 44.397578], [4.149325, 1.267274, 27.650908], [4.17972, 1.302552, 35.744052], [4.106196, 1.220371, 43.954139], [1.618156, 4.489731, 28.177169], [1.579269, 4.456172, 36.33071], [1.661261, 4.53168, 44.387078], [4.522306, 4.123626, 27.68821], [4.45877, 4.182052, 35.744052], [4.544566, 4.086275, 43.983625], [5.561025, 5.746048, 21.768311], [5.400076, 5.721287, 29.946315], [5.389173, 5.729728, 38.068568], [5.553521, 5.734713, 46.209743], [3.242418, 2.854611, 29.949005], [3.249316, 2.850228, 38.068568], [3.16415, 2.812024, 46.18978], [5.789416, 5.752243, 23.834657], [5.758995, 5.758863, 31.975007], [5.747754, 5.754091, 40.09646], [2.875336, 2.867964, 23.841979], [2.879495, 2.879362, 31.975007], [2.887937, 2.877178, 40.095969], [2.88043, 2.896027, 0.007096], [5.745847, 5.772843, 27.915883], [5.758995, 5.758863, 36.037381], [0.005033, 5.751129, 44.166216], [2.898251, 2.867334, 27.920128], [2.879495, 2.879362, 36.037381], [2.862456, 2.874768, 44.162622], [2.836326, 5.620256, 25.83417], [2.929335, 5.689373, 34.006194], [2.885023, 5.680333, 42.141066], [5.751052, 2.948021, 25.880691], [5.709155, 2.809872, 34.006194], [5.739006, 2.784611, 42.137967], [2.971322, 0.094012, 21.965377], [2.838031, 0.060326, 29.939807], [2.829654, 0.069353, 38.068568], [2.835964, 0.084889, 46.222635], [0.040242, 2.96717, 29.928514], [0.049835, 2.948852, 38.068568], [-0.05765, 2.946229, 46.225044]]}}, "run_times": ["r²SCAN relaxation of a strained layer in the DFT code, 4 runs (20 atoms): 45 to 133 s each on 16 vCPUs (AMD EPYC, Intel Xeon).", "r²SCAN bands and permittivity of a strained layer in the DFT code (20 atoms): 617 s on 16 vCPUs (Intel Xeon).", "r²SCAN, HSE06, dielectric-dependent hybrid and spin–orbit levels of a strained layer in the DFT code, 2 runs (20 atoms): 162 to 190 s each on 16 vCPUs (AMD EPYC).", "r²SCAN bands and permittivity of a strained layer in the DFT code (20 atoms): 135 s on 16 vCPUs (AMD EPYC).", "r²SCAN relaxation of the superlattice (120 atoms): 237 s on 16 vCPUs (AMD EPYC)."]}